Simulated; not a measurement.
{"formula": "C8H12Cl2CuN6", "space_group": "P2_1/c", "property": "relaxed structure and formation energy", "method": {"name": "r²SCAN+rVV10", "program": "dft", "known_error": "On molecular and organic crystals with hydrogen in our tests, none with a Hubbard U, it put 14 formation energies 0.1 eV per atom below their measured enthalpies, and made volumes 5% too small, on average. Its competing phases and elements may have used one too. Put on one zero, their energies agreed within 0.13 meV per atom in nine of ten, but about one magnetic run in fifty ended in another state."}, "notes": ["The hull is built from a list of measured and predicted phases of these elements, in the same method. Most of those were relaxed by a learned potential and then loosely by DFT, which in a few left the potential's cell as it was.", "In our tests the cohesive energies of 22 transition metals missed by 0.4 eV per atom on average, and a compound carries its elements' errors in proportion.", "The formation energy leaves out zero-point energy, which matters with so much hydrogen.", "An organic compound can lie far above the hull and still keep, since its bonds change only over high barriers.", "The groups are judged by their atoms' distances, and leave out bonds to metals.", "A label such as C1 counts that element's sites, in the structure's order.", "The formation energy is relative to fcc Cu, graphite, N₂ molecules, H₂ molecules and Cl₂ molecules.", "Our list of phases has no other structure of this formula, so none was compared.", "r²SCAN binds monovalent Cu in halides too weakly against divalent Cu and the metal, by 0.3 to 0.5 eV for each Cu atom in our tests against measurement. So it makes the real CuCl, CuBr and CuI unstable, and halides with less Cu too stable.", "Without a U, the gap in r²SCAN+rVV10 of a compound with moments on an open d shell can be several times too narrow.", "r²SCAN+rVV10 can choose the wrong magnetic order, or give one to a crystal that really has none."], "caution": "Some of these results are doubtful; see the notes after them.", "structure": {"cell": {"a": 7.528, "b": 9.322, "c": 8.795, "beta": 97.04}, "sites": [["Cu", "2a", 0, 0, 0], ["C", "4e", 0.0138, 0.2246, 0.3194], ["C", "4e", 0.2736, 0.1995, 0.901], ["C", "4e", 0.4498, 0.0999, 0.3043], ["C", "4e", 0.4849, 0.524, 0.9166], ["N", "4e", 0.1012, 0.1668, 0.9], ["N", "4e", 0.122, 0.128, 0.2716], ["N", "4e", 0.2872, 0.1784, 0.3251], ["H", "4e", 0.1294, 0.719, 0.2061], ["H", "4e", 0.3873, 0.138, 0.9512], ["H", "4e", 0.3744, 0.6009, 0.8988], ["H", "4e", 0.3956, 0.079, 0.6137], ["H", "4e", 0.4343, 0.0598, 0.1873], ["H", "4e", 0.4416, 0.6781, 0.1809], ["Cl", "4e", 0.2652, 0.6237, 0.4925]], "relaxed_in": "r²SCAN+rVV10", "before_relaxation": {"source": "a measured one from the Crystallography Open Database", "space_group": "P2_1/c", "cell": {"a": 7.537, "b": 9.427, "c": 8.989, "beta": 96.74}, "sites": [["Cu", "2a", 0, 0, 0], ["C", "4e", 0.0169, 0.2281, 0.3187], ["C", "4e", 0.2726, 0.2007, 0.9025], ["C", "4e", 0.4506, 0.0998, 0.3094], ["C", "4e", 0.4833, 0.5226, 0.9184], ["N", "4e", 0.1019, 0.1659, 0.9004], ["N", "4e", 0.123, 0.1313, 0.2728], ["N", "4e", 0.2879, 0.1795, 0.3292], ["H", "4e", 0.1068, 0.7243, 0.2031], ["H", "4e", 0.3679, 0.1482, 0.949], ["H", "4e", 0.3804, 0.5852, 0.906], ["H", "4e", 0.4143, 0.0762, 0.6064], ["H", "4e", 0.4412, 0.0632, 0.2079], ["H", "4e", 0.4478, 0.6636, 0.1772], ["Cl", "4e", 0.2635, 0.6206, 0.4932]]}}, "values": {"formation_energy_eV_per_atom": -0.142, "energy_above_hull_meV_per_atom": 230, "cohesive_energy_eV_per_atom": 4.46, "band_gap_eV": 1.6, "gap_is_direct": false, "least_direct_gap_eV": 2.0, "density_g_per_cm3": 1.77, "volume_Å3_per_atom": 10.56, "magnetic_order": "ferromagnetic", "kind_of_order_is_decided_in_this_method": false, "net_moment_μB_per_formula_unit": 1.0, "covalent_groups_of_non_metals_per_formula_unit": {"C8H12N6": 1}, "dimensions_of_bonding": 1, "is_polar": false, "nearest_neighbours_Å": {"C–H": 1.07, "C–N": 1.32, "Cu–N": 1.98, "Cu–Cl": 2.31}, "neighbours": {"Cu": "4 N (2 at 1.98 and 2 at 2.73 Å, the nearest two 180° apart) and 2 Cl at 2.31 Å [CuN₂Cl₂ square]", "C1 and C2": "1 H at 1.07 to 1.08 Å and 2 N at 1.32 to 1.36 Å (N–C–N 109 to 113°)", "C3": "2 H at 1.09 Å (110° apart), 1 N at 1.46 Å and 1 C at 1.52 Å (N–C–C 112°)", "C4": "2 H at 1.10 Å (107° apart) and 2 C at 1.52 Å (C–C–C 113°)", "N1": "2 C at 1.33 and 1.36 Å (104° apart) and 1 Cu at 1.98 Å", "N2": "1 C at 1.32 Å, 1 N at 1.36 Å (C–N–N 103°) and 1 Cu at 2.73 Å", "N3": "2 C at 1.33 and 1.46 Å and 1 N at 1.36 Å", "H1, H2, H3, H4, H5 and H6": "1 C at 1.07 to 1.10 Å", "Cl": "1 Cu at 2.31 Å"}, "shortest_distances_of_other_pairs_Å": {"Cu–C": 2.98}, "lowest_mixture_of_other_formulas": [{"formula": "NH4Cl", "space_group": "P-43m", "share_of_atoms": 0.414, "formation_energy_eV_per_atom": -0.706, "structure_is_from": "the Materials Project"}, {"formula": "C3H6N6", "space_group": "P2_1/c", "share_of_atoms": 0.345, "formation_energy_eV_per_atom": -0.23}, {"formula": "C", "share_of_atoms": 0.207}, {"formula": "Cu", "share_of_atoms": 0.035}], "energy_above_that_mixture_meV_per_atom": 230}, "measured": ["Measured at an unlisted temperature: a = 7.537 Å, b = 9.427 Å, c = 8.989 Å and β = 96.74° (Li et al., CrystEngComm, 2011; COD 7206623). The relaxed volume is 3.4% smaller. In the measured cell, the relaxed fractional coordinates put every atom but H within 0.05 Å of its measured place, and every H within 0.19 Å. A measured place of H is often rough, above all where it was found with X-rays, which hardly see H and put it too near the atom that it is bonded to."], "notes_on_the_results": {"notes": ["DFT reaches this structure both by itself and after a learned potential has taken the relaxation's first steps. No distortion of lower symmetry was looked for, except any that an order of spins or orbitals brings, so the crystal may be unstable against one.", "Another state ties with parallel spins, which are shown by convention.", "The lowest orders that were compared lie within 1 meV per magnetic atom of each other, so in this method the crystal would order only below about 10 K, if at all, unless other pairs of spins couple more strongly.", "The strongest bonds, judged by their lengths, form chains, and the shortest contact between those is H–H at 2.19 Å. Between atoms other than H it is Cu–N at 2.73 Å.", "The magnetic order is undecided, since the lowest states are too close to rank with confidence.", "The gap depends on the order: in r²SCAN+rVV10 and on the same k-points, another state, with opposed spins and no net moment, has a gap that is 0.07 eV wider.", "The band gap runs from the top of the valence bands at Γ in the majority spin to the bottom of the conduction bands at the zone-boundary point k = (0.5, 0, 0) in the other. The least direct gap within one spin lies at the zone-boundary point k = (0.5, 0, 0). Here k is in the reciprocal axes of the conventional cell."]}, "run_times": {"relaxation_and_ground_state": ["The learned potential PET-MAD, first guess at the structure, which DFT may not use (58 atoms): 21 s on 4 vCPUs (Intel Xeon).", "r²SCAN+rVV10 single point, 12 runs: from 9 s (58 atoms, 18 k-points, spin-polarised, light settings) to 25 s (116 atoms, 8 k-points, spin-polarised, light settings) on 16 vCPUs (AMD EPYC), summing to 3.3 min.", "r²SCAN+rVV10 relaxation, 6 runs (spin-polarised): from 33 s (58 atoms, 60 k-points, 2 steps) to 68 s (116 atoms, 36 k-points, 2 steps) on 16 vCPUs (AMD EPYC), summing to 5.1 min.", "r²SCAN+rVV10 single point with band energies, 2 runs (58 atoms, 72 k-points, spin-polarised): 41 s (bands at 21 k-points) and 62 s (bands at 69 k-points) on 16 vCPUs (AMD EPYC).", "Together these used 2.7 vCPU-hours."]}}